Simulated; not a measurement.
{"formula": "YSc2Rh", "space_group": "Pnma", "property": "orbital make-up of the electronic states", "method": {"name": "r²SCAN, with Löwdin's projections of the states", "program": "our DFT code", "known_error": "In our tests on 61 crystals, our DFT code and VASP agreed within 0.05 eV on a centre and 1 point on a share nine times in ten, but another choice of orbitals often changes a share by 10 to 60% of itself, and typically moves a centre by 0.1 eV, or by 0.3 for an early metal's d and 0.7 for a metal's p."}, "notes": ["Our DFT code projects the states on free atoms' orbitals, made orthogonal by Löwdin's method, and our own script averages over energy, so counts and shares are approximate.", "A shell's centre is the mean energy of the middle 80% of its filled states, over all its element's atoms, and its marks are the means around their 10% and 90% points. Its count includes its share of the bonds, so a formally empty shell has one too.", "Energies are from the Fermi level, and states are counted down to −12 eV, or −17 for Y 4d and Sc 3d. A shell may have gaps between its marks, so its centre is a mean and needn't be a level. Weight in a distant band can pull a mark far out, and the centre too.", "Densities of states are of both spins, and are converged to about 5%, except beside narrow peaks and in dips. Those at the Fermi level are averaged over about 0.1 eV, so beside a steep edge they take in its tail.", "The rest of the states lies in shells that aren't named, such as most elements' outer s, or in no orbital, as between the atoms. Most metals' empty p shells aren't projected on, so their neighbours' counts and shares take in part of that weight.", "The d shells of Y and Sc are wide enough to take in part of the neighbours' states, so their weight in the filled states and at the Fermi level can be too high."], "caution": "The crystal's structure or ground state is in some doubt; see the notes after the results.", "values": {"filled_shells": {"Y 4d": {"electrons_per_atom": 2.1, "centre_eV": -1.62, "lower_mark_eV": -3.4, "upper_mark_eV": -0.2}, "Sc 3d": {"electrons_per_atom": 1.7, "centre_eV": -1.5, "lower_mark_eV": -3.3, "upper_mark_eV": -0.2}, "Rh 4d": {"electrons_per_atom": 8.4, "centre_eV": -2.92, "lower_mark_eV": -3.5, "upper_mark_eV": -2.2}}, "states_at_the_fermi_level_per_eV_per_atom": 0.93, "mean_states_per_eV_per_atom_in_ranges_from_the_fermi_level": {"−1.5 to 0 eV": 0.71, "−0.3 to 0 eV": 1.06, "0 to 0.3 eV": 1.02, "0 to 1.5 eV": 1.3}, "shares_at_the_fermi_level_percent": {"Sc 3d": 51, "Y 4d": 26, "Rh 4d": 6, "the rest": 17}, "states_at_the_fermi_level_per_eV_per_atom_of_its_element": {"Y 4d": 0.96, "Sc 3d": 0.96, "Rh 4d": 0.21}}, "structure": {"cell": {"a": 6.904, "b": 8.939, "c": 6.03}, "sites": [["Y", "4c", 0.0324, 0.25, 0.124], ["Sc", "8d", 0.1735, 0.0625, 0.6652], ["Rh", "4c", 0.3867, 0.25, 0.9196]], "relaxed_in": "r²SCAN", "starting_structure": "a calculated one from the Alexandria database"}, "ground_state": {"method": "r²SCAN", "program": "our DFT code", "energy_above_hull_meV_per_atom": 23, "magnetic_order": "ferromagnetic"}, "notes_on_the_results": {"notes": ["Within 1.5 eV of the Fermi level the density of states, per eV and atom and averaged over about 0.1 eV, is highest (1.81) at +1.05 eV. Within 1.5 eV of the Fermi level it is lowest (0.39) at −1.15 eV.", "The remaining notes are on the crystal's structure and ground state.", "DFT often gives a metal weak moments that the real one lacks, so this one's may not be real."]}, "run_times": {"this_property": ["Our DFT code, r²SCAN single point with density of states (16 atoms, 120 k-points, 880-point k-mesh for the density of states, spin-polarised): 2.3 min on 16 vCPUs (AMD EPYC)."]}}